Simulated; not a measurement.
{"material": "amorphous Al₅₀B₅₀ oxide", "nominal_atomic_percent": {"Al": 20.0, "B": 20.0, "O": 60.0}, "how_its_cells_were_made": "The learned potential PET-MAD-S 1.6 cooled 6 melts of about 100 atoms (starting temperature 3200 to 3600 K) at 88 to 99 K/ps, with its pressure corrected to DFT's, to 45% of their starting temperature, and then to 300 K in a few ps. VASP, in r²SCAN+rVV10 without spin, then relaxed each glass's atoms and volume at 0 K. Springs kept the hot anions from pairing. So fast a quench leaves more disorder than a real glass has, and the composition may really crystallise or unmix.", "cell": "Number 3 of 6. One cell's values scatter about the glass's.", "atoms_in_the_cell": {"Al": 20, "B": 20, "O": 60}, "structure": {"method": "A learned potential's quench, last relaxed in r²SCAN+rVV10 by our DFT code.", "cubic_cell_side_angstrom": 10.398, "positions_angstrom": {"Al": [[0.43, 9.08, 8.91], [4.98, 9.14, 1.79], [8.01, 2.47, 6.45], [9.27, 7.08, 0.26], [6.22, 6.81, 3.84], [4.98, 3.7, 7.27], [10.11, 1.6, 7.99], [7.61, 4.35, 1.93], [0.56, 8.35, 4.32], [3.7, 1.35, 2.91], [1.9, 7.64, 1.47], [10.01, 5.79, 2.46], [9.74, 0.54, 4.76], [5.33, 0.14, 9.32], [6.98, 4.57, 5.03], [3.2, 9.58, 7.36], [6.32, 1.42, 1.2], [4.81, 5.3, 10.07], [2.09, 3.53, 4.08], [5.22, 9.68, 4.82]], "B": [[4.13, 5.05, 5.4], [7.04, 8.09, 8.67], [6.62, 7.42, 6.25], [10.34, 3.73, 3.51], [8.94, 4.26, 7.68], [8.7, 8.09, 3.98], [1.53, 10.11, 3.01], [5.78, 1.04, 6.73], [2.38, 2.25, 7.53], [10.38, 6.39, 8.15], [7.86, 9.37, 1.04], [7.79, 2.09, 3.57], [1.74, 7.64, 6.78], [3.85, 3.34, 1.62], [3.86, 6.8, 3.35], [2.95, 9.01, 10.17], [3.82, 6.52, 7.72], [6.34, 3.25, 9.77], [3.0, 0.79, 5.55], [6.58, 7.28, 0.47]], "O": [[3.17, 1.73, 4.61], [5.13, 0.1, 0.66], [9.19, 4.05, 2.85], [8.17, 4.33, 6.52], [1.43, 8.96, 7.44], [7.42, 7.2, 9.74], [1.22, 8.79, 2.68], [1.61, 8.71, 10.21], [3.97, 6.42, 9.05], [3.57, 9.67, 9.16], [7.65, 0.26, 1.19], [6.93, 6.34, 5.46], [3.53, 2.88, 7.68], [2.86, 3.11, 2.56], [5.32, 4.1, 5.53], [9.33, 9.08, 4.76], [9.35, 1.27, 6.33], [8.58, 1.03, 3.62], [6.64, 8.47, 1.18], [0.85, 4.78, 3.38], [6.79, 5.18, 3.32], [6.51, 9.27, 8.94], [4.89, 10.32, 3.19], [3.28, 7.67, 7.15], [9.01, 8.71, 0.82], [0.44, 2.68, 4.21], [9.62, 5.25, 8.28], [6.99, 3.89, 0.35], [4.77, 2.29, 1.78], [1.07, 6.49, 7.38], [2.92, 4.44, 5.23], [7.24, 7.5, 7.46], [5.74, 8.28, 5.7], [7.44, 8.08, 3.6], [2.34, 0.44, 2.28], [0.48, 6.64, 1.13], [5.69, 6.36, 0.75], [1.17, 2.54, 8.01], [4.46, 6.09, 4.4], [2.75, 6.63, 2.68], [9.68, 7.11, 3.68], [8.89, 2.94, 8.14], [8.55, 5.85, 1.33], [2.42, 0.97, 6.79], [3.89, 4.29, 0.71], [7.16, 2.53, 2.43], [3.55, 9.9, 5.53], [3.53, 8.47, 0.91], [6.16, 0.57, 5.54], [9.98, 7.45, 8.99], [4.9, 0.41, 7.58], [6.33, 2.27, 7.12], [10.05, 0.17, 8.89], [0.98, 10.36, 4.27], [1.62, 7.66, 5.4], [7.61, 2.87, 4.73], [4.87, 7.76, 3.03], [4.27, 5.51, 6.91], [6.18, 1.89, 9.78], [5.65, 4.14, 8.89]]}}, "density": {"method": "The volume that VASP's r²SCAN+rVV10 gave after the learned potential's quench.", "known_error": "It was 4% from the measured density (root mean square) in 45 oxide glasses and dense films.", "g_per_cm3": 2.53}, "thermal_conductivity": {"method": "Calculated by the harmonic theory of Allen and Feldman, in r²SCAN+rVV10 without spin, by our plane-wave PAW DFT code. That relaxed the cell's atoms again at its volume, to 0.003 eV/Å, and found its force constants by perturbation theory, at 500 eV and Γ. They were interpolated to 4×4×4 wavevectors, with the long-ranged forces of the Born charges. A mode's diffusivity sums its couplings to the others by the heat flux, and we gave that sum's delta function a Gaussian's standard deviation of 1.8 meV, which is four spacings of the lower half of the modes. The modes have Bose–Einstein statistics, and the structure is frozen at every temperature. Anharmonicity, the long free paths of sound waves, any electrons' heat and a film's interfaces are left out.", "known_error": "It usually reads low, and it failed its check on films. For about 55 bulk oxide glasses at room temperature, it gave a median 0.8 of the measured value, and 0.65 to 1.1 for eight in ten. About a quarter of those were measured as diffusivities, which we multiplied by our own heat capacities. For 19 oxide and nitride films the median was 0.8 too, but that range was 0.5 to 1.6, and it predicted the changes between one laboratory's films no better than assuming none. In–Zn and In–Ga–Zn oxides read 0.45 to 0.75, and no oxide of Hf or Zr could be checked. Other temperatures are nearly unchecked, and the cold values can be much lower still, as Si₃N₄'s was at 100 K.", "at_300_k_w_per_m_k": 0.93, "along_x_y_and_z_at_300_k_w_per_m_k": [0.806, 1.01, 0.97], "by_temperature_w_per_m_k": {"100 K": 0.398, "150 K": 0.593, "200 K": 0.74, "250 K": 0.849, "300 K": 0.93, "400 K": 1.04, "500 K": 1.11, "600 K": 1.15}}, "dielectric_response": {"method": "Perturbation theory in r²SCAN+rVV10 by our DFT code, on a shifted 2×2×2 mesh, with the ions' part from the harmonic modes at Γ. One soft mode can dominate that part in a cell.", "known_error": "These weren't themselves checked against measurements. In 356 oxide cells both constants were a median 2% above those of a method in VASP, whose static constant erred by about 25% against measured oxides. That one was 1.6 to 1.8 times too high for five of nine films with much La or Zr, and only 0.4 to 0.6 of the four highest measured constants, those of Nb₂O₅, SrTa₂O₆, LaLuO₃ and a bismuth borate.", "electronic_dielectric_constant": 2.47, "static_dielectric_constant": 6.13, "mean_born_charges_e": {"Al": 2.83, "B": 2.17, "O": -1.67}}, "run_times": ["r²SCAN+rVV10 relaxation, perturbation theory with a field and Allen–Feldman sums in our DFT code (100 atoms): 345 s on 16 vCPUs (AMD EPYC)."]}